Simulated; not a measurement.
{"formula": "CaMg2Zn", "space_group": "P4/nmm", "property": "Bader charges", "method": {"name": "r²SCAN, with Bader's analysis of the density", "program": "our DFT code", "known_error": "In our tests on over 100 crystals, our DFT code's and VASP's mean charges of an element differed by 0.01 e in the median, and by about 0.3 e at most, in perchlorates, where our DFT code's match a calculation with all the electrons."}, "notes": ["Sites are numbered by element in the order of the structure's list, and are given only where an element's atoms differ by 0.05 e or more.", "A Bader charge is not an oxidation state: in a salt it's usually smaller, and in an alloy it also counts how the atoms share the space.", "Our own script averages the atoms' charges, and gives any maximum of the density on a bond between two like atoms of a non-metal or metalloid to those atoms.", "Electrons between the atoms, as in an electride, count as an atom's unless the density has a maximum there."], "caution": "The crystal's structure or ground state is in some doubt; see the notes after the results.", "structure": {"origin_choice": 2, "cell": {"a": 4.163, "c": 11.279}, "sites": [["Ca", "2c", 0.25, 0.25, 0.2572], ["Mg", "2a", 0.75, 0.25, 0], ["Mg", "2c", 0.25, 0.25, 0.5713], ["Zn", "2c", 0.25, 0.25, 0.8273]], "relaxed_in": "r²SCAN", "starting_structure": "a calculated one from the Alexandria database"}, "values": {"mean_charges_e": {"Ca": 1.31, "Mg": 0.65, "Zn": -2.6}, "charges_of_unlike_sites_e": {"Mg1": 1.23, "Mg2": 0.07}, "mean_basin_volumes_Å3": {"Ca": 16.1, "Mg": 18.9, "Zn": 43.7}}, "ground_state": {"method": "r²SCAN", "program": "our DFT code", "energy_above_hull_meV_per_atom": 39, "magnetic_order": "none"}, "notes_on_the_results": {"notes": ["The remaining notes are on the crystal's structure and ground state.", "The crystal lies 39 meV per atom above another structure of this formula, one from OQMD in space group Cmcm."]}, "run_times": {"this_property": ["Our DFT code, r²SCAN single point with Bader charges (8 atoms, 432 k-points): 33 s on 4 vCPUs (Intel Xeon)."]}}